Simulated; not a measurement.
{"what": "The passage of one Rh atom through monolayer 1H-MoS₂ with one S vacancy in the upper face, at 2% biaxial tension.", "series": ["Metals through monolayer 1H-MoS₂ with one S vacancy in the upper face, at 2% biaxial tension (the metal changes)", "Rh through monolayer 1H-MoS₂ with one S vacancy in the upper face, under biaxial tension (the strain changes)"], "method": "Plane-wave PAW DFT in our DFT code, with a smooth cutoff about 450 eV, Gaussian smearing of 0.01 eV, a dipole correction and a search for lower electronic states at each minimum and top. Structures, and every value that names no other method, are from r²SCAN+rVV10 on Γ alone, at its own lattice constant. The values of HSE06+rVV10, rev-vdW-DF2, RPBE are single points at those structures, and not their own minima or saddles. HSE06's rVV10 has our DFT code's own fitted damping. RPBE has no dispersion. Each value under energies includes the change that r²SCAN+rVV10 gave on a Γ-centred 3×3 k-mesh. The periodic cell is neutral, with one guest, and the sheet free-standing, with no substrate, metal film or field. Energies are static, with no zero-point or thermal terms, and with collinear spin and no spin–orbit coupling.", "search": "The learned potential PET-MAD-S 1.6 proposed the structures: it dropped the atom on up to ten spots of each face (or of one, where they're alike) and put it at 16 random places in the sheet, all within 2.5 Å of the defect's middle, and relaxed 14 ways through, of which 2 had their minima relaxed in DFT. The minima and tops given here were then relaxed in r²SCAN+rVV10, with every atom free and the cell fixed, the tops by a climbing elastic band. The atom was also dropped into the widest channel in r²SCAN+rVV10 itself. The path is the lowest over all those hops, which may be joined through copies by symmetry. Hops that looked far lower than the highest weren't climbed. No path was tried on which the atom stays behind in place of one of the sheet's, so a lower route may exist.", "lab_check": "The barriers are unchecked, as we found no measured one for a metal's passage through a known opening. Against related measurements, mostly on supported sheets or bulk crystals, r²SCAN+rVV10 missed two of our marks. Taking a top under the free atom's energy plus 0.3 eV as passable, it gave 4 of 5 reported outcomes (3 of them inferred with DFT's help), but not the only one that was blocked, Au at bilayer silica. For K on graphene it gave a binding 46% (0.46 eV) stronger, and a height just over 7% lower, than those on graphite, against marks of 25% and 7%. It met our marks on 6 bond lengths in graphene's holes (1.2% off on average; 4 are EXAFS fits of N-doped carbon powders) and on adatoms' sites and magnetism (5 of 6 right, but not Co's site).", "known_errors": "The search can miss a lower path or minimum. A second one, with other random starts and twice the effort, moved 5 of 58 random cases' barriers by over 0.1 eV: one down by 0.4 eV (53%), and four up by 8 to 14%. Another learned potential led DFT to a barrier over 0.1 eV lower in 2 of 27 (by 4 to 5%), and to such a deeper minimum in 1 of 28 (by 7% of its binding). Cells about twice as large moved 10 barriers by 0.05 eV on average (1.5% of their mean, but 45% of the smallest), and their binding energies by up to 7%, though the cases that depend most on the k-mesh weren't among them. In 4 cases VASP, on the same structures, differed by up to 0.02 eV in the barrier (at most 8%) and up to 0.13 eV in the binding energy (29% of that one).", "definitions": "A minimum counts if the guest has pulled none of the sheet's atoms from its place and lies within 3.3 Å of the defect's axis, or else only where no other was found. A landing is the lowest such one that an atom dropped from that side relaxed into, which can lie within the sheet, or at which the proposed paths stopped at over 2.1 Å from the middle on that side, if the way from there has the same top. A barrier is the path's top over that landing, so it leaves out the energy to get away again afterwards. The binding energy is the free atom's and the empty sheet's, less that of the deepest minimum that counts, which needn't lie on the path. A height is over the sheet's middle plane, as that lies about the atom. The solid metal is fcc Rh.", "empty_sheet": {"cell": "Mo27S53", "unstrained_lattice_constant_A": 3.172, "faces_are_alike": false, "widest_straight_channel_radius_to_the_nuclei_A": 1.81, "cell_moment_muB": {"r²SCAN+rVV10": 0.0, "HSE06+rVV10": 0.0, "rev-vdW-DF2": 0.0, "RPBE": 0.0}, "highest_filled_and_lowest_empty_level_from_the_upper_vacuum_eV": {"r²SCAN+rVV10": [-5.96, -4.96], "HSE06+rVV10": [-6.25, -4.8]}, "about": "This is the lowest form that was found from starts near the plain cut. One whose atoms have hopped to other sites could be lower.", "largest_move_as_the_opening_relaxed_A": 0.09}, "free_atom_moment_muB": {"r²SCAN+rVV10": 3.0, "HSE06+rVV10": 3.0, "rev-vdW-DF2": 3.0, "RPBE": 3.0}, "energies": {"barrier_from_above_eV": {"r²SCAN+rVV10": 3.58, "HSE06+rVV10": 3.23, "rev-vdW-DF2": 3.58, "RPBE": 3.79}, "barrier_from_below_eV": {"r²SCAN+rVV10": 1.86, "HSE06+rVV10": 1.38, "rev-vdW-DF2": 1.91, "RPBE": 2.27}, "binding_energy_eV": {"r²SCAN+rVV10": 4.9, "HSE06+rVV10": 4.69, "rev-vdW-DF2": 5.15, "RPBE": 4.07}, "top_over_the_free_atom_eV": {"r²SCAN+rVV10": -1.32, "HSE06+rVV10": -1.46, "rev-vdW-DF2": -1.57, "RPBE": -0.27}, "deepest_minimum_over_the_solid_metal_eV": {"r²SCAN+rVV10": 0.89}, "top_over_the_solid_metal_eV": {"r²SCAN+rVV10": 4.46}, "deepest_minimum_over_an_adatom_on_the_perfect_sheet_eV": {"r²SCAN+rVV10": -1.81, "HSE06+rVV10": -1.94, "rev-vdW-DF2": -1.76, "RPBE": -1.6}, "top_over_an_adatom_on_the_perfect_sheet_eV": {"r²SCAN+rVV10": 1.77, "HSE06+rVV10": 1.29, "rev-vdW-DF2": 1.82, "RPBE": 2.19}}, "agreement": {"barrier_from_above": "The 4 functionals span 0.56 eV (16% of r²SCAN+rVV10's value), and agree on the sign.", "binding_energy": "The 4 functionals span 1.08 eV (22% of r²SCAN+rVV10's value), and agree on the sign.", "top_over_the_free_atom": "The 4 functionals span 1.30 eV (98% of r²SCAN+rVV10's value), and agree on the sign."}, "rates": {"about": "log₁₀ of the passages a second of an atom at the upper landing, by Arrhenius's law with an assumed, and not calculated, attempt frequency of 10¹³ per second. It leaves out getting away on the far side, and the atom's leaving by easier ways.", "at_100_C": {"r²SCAN+rVV10": -35.4, "HSE06+rVV10": -30.6, "rev-vdW-DF2": -35.4, "RPBE": -38.2, "spread_in_decades": 7.6}, "at_400_C": {"r²SCAN+rVV10": -13.8, "HSE06+rVV10": -11.2, "rev-vdW-DF2": -13.8, "RPBE": -15.4, "spread_in_decades": 4.2}}, "landing_from_above": {"height_A": 1.79, "nearest_neighbours_A": {"Mo": [2.53, 2.64, 2.64]}, "guest_hirshfeld_moment_muB": 0.8, "guest_bader_charge_e": -0.12, "largest_move_of_a_sheet_atom_A": 0.06, "cell_moment_muB": {"r²SCAN+rVV10": 1.0, "HSE06+rVV10": 1.0, "rev-vdW-DF2": 1.0, "RPBE": 1.0}, "highest_filled_and_lowest_empty_level_from_the_upper_vacuum_eV": {"r²SCAN+rVV10": [-5.77, -5.25], "HSE06+rVV10": [-6.15, -4.65]}}, "landing_from_below": {"height_A": -2.68, "nearest_neighbours_A": {"S": [2.25, 2.25, 2.31], "Mo": [2.68]}, "guest_hirshfeld_moment_muB": 0.72, "guest_bader_charge_e": 0.3, "largest_move_of_a_sheet_atom_A": 0.19, "cell_moment_muB": {"r²SCAN+rVV10": 1.0, "HSE06+rVV10": 1.0, "rev-vdW-DF2": 1.0, "RPBE": 1.0}, "highest_filled_and_lowest_empty_level_from_the_upper_vacuum_eV": {"r²SCAN+rVV10": [-5.77, -5.29], "HSE06+rVV10": [-6.06, -4.9]}}, "top_of_the_path": {"height_A": -0.66, "nearest_neighbours_A": {"S": [2.21, 2.33], "Mo": [2.37, 2.65, 2.73]}, "guest_hirshfeld_moment_muB": 0.11, "guest_bader_charge_e": -0.05, "sheet_bonds_opened": ["Mo–S from 2.38 to 4.21 Å"], "sheet_bonds_made": ["Mo–S from 4.10 to 2.65 Å", "Mo–S from 4.06 to 2.60 Å"], "largest_move_of_a_sheet_atom_A": 1.44, "cell_moment_muB": {"r²SCAN+rVV10": 1.0, "HSE06+rVV10": 1.0, "rev-vdW-DF2": 1.0, "RPBE": 1.0}, "highest_filled_and_lowest_empty_level_from_the_upper_vacuum_eV": {"r²SCAN+rVV10": [-5.66, -5.34], "HSE06+rVV10": [-6.03, -5.22]}, "energy_of_bending_the_sheet_alone_eV": 4.51}, "path": {"about": "From above to below, in r²SCAN+rVV10, without the finer mesh. Energies count from the landing from above, and the images' include the smearing's entropy.", "steps": [{"minimum_eV": 0.0, "height_A": 1.79, "nearest_neighbours_A": {"Mo": [2.53, 2.64, 2.64]}}, {"hop": "climbed", "top_eV": 3.49, "images_height_A": [1.79, 1.04, 0.78, -0.66, -1.32, -1.26, -1.25, -1.46, -2.28], "images_eV": [0.0, 1.48, 2.46, 3.49, 3.3, 3.34, 3.17, 2.95, 2.07], "images_cell_moment_muB": [1.0, 1.0, 1.0, 1.0, 1.0, 1.0, 1.0, 1.0, 1.0]}, {"minimum_eV": 2.07, "height_A": -2.28, "nearest_neighbours_A": {"S": [2.2, 2.2, 2.21], "Mo": [2.88, 2.95, 2.96]}}, {"hop": "climbed", "top_eV": 3.03, "images_height_A": [-2.28, -1.94, -1.47, -1.77, -2.21, -2.56, -2.68], "images_eV": [2.07, 2.57, 2.74, 3.03, 2.63, 2.05, 1.71], "images_cell_moment_muB": [1.0, 1.0, 1.0, 1.0, 1.0, 1.0, 1.0]}, {"minimum_eV": 1.71, "height_A": -2.68, "nearest_neighbours_A": {"S": [2.25, 2.25, 2.31], "Mo": [2.68]}}], "crosses_this_far_from_the_axis_A": 1.5, "higher_paths_tops_eV": [3.69]}, "structures": {"about": "Cartesian positions in Å, from r²SCAN+rVV10, of the guest and of 24 of the sheet's atoms about its way.", "cell": [[14.561, 8.407, 0.0], [-14.561, 8.407, 0.0], [0.0, 0.0, 17.0]], "empty": ["Mo 3.20 -1.85 -0.03", "Mo 1.58 0.91 -0.06", "S 3.15 0.00 1.51", "S 3.22 0.02 -1.57", "Mo 4.84 0.94 0.00", "Mo -1.58 0.91 -0.06", "S 0.00 0.00 -1.59", "Mo -3.23 3.72 0.00", "S -1.57 2.73 1.51", "S -1.63 2.78 -1.57", "Mo 0.00 3.70 -0.03", "S 1.57 2.73 1.51", "S 1.63 2.78 -1.57", "S 0.00 5.57 1.53", "S 0.00 5.60 -1.53", "Mo 3.23 3.72 0.00", "Mo -3.20 -1.85 -0.03", "S -1.58 -2.73 1.51", "S -1.59 -2.80 -1.57", "Mo 0.00 -1.82 -0.06", "S 1.58 -2.73 1.51", "S 1.59 -2.80 -1.57", "S -3.15 0.00 1.51", "S -3.22 0.02 -1.57"], "landing_from_above": ["Rh 0.08 0.05 1.74", "Mo 3.23 -1.88 -0.03", "Mo 1.60 0.92 -0.08", "S 3.16 -0.03 1.50", "S 3.25 -0.01 -1.57", "Mo 4.84 0.93 0.00", "Mo -1.62 0.96 -0.06", "S -0.02 -0.01 -1.58", "Mo -3.24 3.74 0.00", "S -1.59 2.77 1.51", "S -1.64 2.82 -1.58", "Mo -0.01 3.74 -0.03", "S 1.56 2.75 1.50", "S 1.62 2.82 -1.57", "S -0.01 5.59 1.53", "S 0.00 5.63 -1.54", "Mo 3.22 3.73 0.00", "Mo -3.21 -1.85 -0.01", "S -1.57 -2.74 1.52", "S -1.62 -2.81 -1.57", "Mo 0.02 -1.88 -0.06", "S 1.60 -2.76 1.51", "S 1.63 -2.83 -1.58", "S -3.16 0.01 1.52", "S -3.24 0.01 -1.57"], "landing_from_below": ["Rh 1.71 0.99 -2.77", "Mo 3.21 -1.89 -0.03", "Mo 1.60 0.92 -0.10", "S 3.14 -0.01 1.46", "S 3.34 -0.09 -1.67", "Mo 4.85 0.93 -0.02", "Mo -1.59 0.95 -0.07", "S 0.00 0.00 -1.58", "Mo -3.24 3.73 0.01", "S -1.58 2.74 1.52", "S -1.65 2.81 -1.57", "Mo -0.03 3.73 -0.03", "S 1.57 2.73 1.46", "S 1.59 2.94 -1.67", "S -0.01 5.58 1.54", "S -0.02 5.63 -1.53", "Mo 3.23 3.73 -0.02", "Mo -3.20 -1.84 -0.03", "S -1.57 -2.73 1.50", "S -1.59 -2.82 -1.57", "Mo 0.03 -1.85 -0.07", "S 1.58 -2.74 1.52", "S 1.61 -2.84 -1.57", "S -3.15 0.00 1.50", "S -3.24 0.03 -1.57"], "top_of_the_path": ["Rh 0.64 1.33 -0.77", "Mo 3.32 -1.93 -0.01", "Mo 2.85 1.57 0.03", "S 3.44 -0.10 1.59", "S 3.50 -0.11 -1.57", "Mo 5.20 0.65 0.04", "Mo -1.90 0.73 -0.25", "S -0.42 -0.26 -1.88", "Mo -3.23 3.68 -0.05", "S -1.58 2.62 1.36", "S -1.64 2.79 -1.65", "Mo -0.03 3.89 -0.10", "S 1.55 2.99 1.50", "S 1.66 3.21 -1.67", "S -0.04 5.66 1.54", "S -0.03 5.77 -1.56", "Mo 3.19 4.09 0.04", "Mo -3.35 -1.92 -0.07", "S -1.68 -2.73 1.47", "S -1.76 -2.92 -1.64", "Mo -0.19 -1.90 -0.21", "S 1.50 -2.64 1.45", "S 1.63 -2.78 -1.58", "S -3.28 -0.09 1.48", "S -3.52 -0.11 -1.70"]}, "run_times": ["relaxation with r²SCAN+rVV10 in our DFT code (3 atoms): 6 s on 8 vCPUs (AMD EPYC).", "starting structures, relaxed by the learned potential PET-MAD-S 1.6 (80 atoms): 47 s on 4 vCPUs (AMD EPYC).", "r²SCAN+rVV10 relaxations in our DFT code, with searches for lower electronic states, 22 runs (80 to 81 atoms): 93 to 1,089 s each on 16 vCPUs (AMD EPYC).", "a search for resting places and paths, by the learned potential PET-MAD-S 1.6 (81 atoms): 731 s on 8 vCPUs (Intel Xeon).", "r²SCAN+rVV10 climbing elastic band in our DFT code, with a search for lower electronic states at its top, 4 runs (81 atoms): 1,039 to 4,364 s each on 16 vCPUs (AMD EPYC).", "single points in our DFT code, with searches for lower electronic states, by r²SCAN+rVV10, rev-vdW-DF2, RPBE, 5 runs (1 to 81 atoms): 60 to 726 s each on 16 vCPUs (AMD EPYC).", "HSE06+rVV10 single point in our DFT code, started from r²SCAN+rVV10's, with searches for lower electronic states, 5 runs (1 to 81 atoms): 14 to 63 s each on one H200.", "single points in our DFT code, with searches for lower electronic states, by r²SCAN+rVV10 (80 atoms): 321 s on 16 vCPUs (Intel Xeon).", "r²SCAN+rVV10 relaxation of the solid metal in our DFT code (1 atoms): 10 s on 8 vCPUs (AMD EPYC)."]}